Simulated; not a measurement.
{"formula": "C8H5N4NaO4", "space_group": "P-1", "property": "band gap", "method": {"name": "HSE06, without phonons or spin–orbit coupling, but for the values that name the coupling", "program": "dft", "known_error": "In our tests on 150 semiconductors to which it gave 1 to 4 eV, HSE06 missed the measured gap by 0.3 eV on average, and was up to about 1 eV too narrow in ionic ones."}, "notes": ["Coordinates of k are in the reciprocal axes of the conventional cell."], "values": {"band_gap_eV": 2.43, "gap_type": "indirect, but nearly direct", "valence_top_at": "zone-boundary point k = (0, 0.5, 0)", "conduction_bottom_at": "zone-boundary point k = (0, 0.5, −0.5)", "least_direct_gap_eV": 2.45, "least_direct_gap_at": "zone-boundary point k = (0, 0.5, −0.5)", "band_gap_with_spin_orbit_eV": 2.43}, "structure": {"cell": {"a": 3.554, "b": 10.099, "c": 14.516, "alpha": 108.26, "beta": 96.14, "gamma": 91.29}, "sites": [["Na", "1a", 0, 0, 0], ["Na", "1b", 0, 0, 0.5], ["C", "2i", 0.0439, 0.4638, 0.2263], ["C", "2i", 0.0668, 0.727, 0.2834], ["C", "2i", 0.1079, 0.5776, 0.7021], ["C", "2i", 0.1357, 0.3588, 0.1329], ["C", "2i", 0.1321, 0.5958, 0.2196], ["C", "2i", 0.1934, 0.7192, 0.713], ["C", "2i", 0.2023, 0.4787, 0.6161], ["C", "2i", 0.2844, 0.5776, 0.1283], ["O", "2i", 0.0823, 0.2328, 0.1076], ["O", "2i", 0.394, 0.6663, 0.0935], ["O", "2i", 0.4705, 0.0512, 0.9034], ["O", "2i", 0.4877, 0.1198, 0.4544], ["N", "2i", 0.0025, 0.8354, 0.3346], ["N", "2i", 0.2862, 0.4345, 0.0806], ["N", "2i", 0.2801, 0.8332, 0.7192], ["N", "2i", 0.2882, 0.3974, 0.5468], ["H", "2i", 0.385, 0.3914, 0.014], ["H", "2i", 0.4207, -0.0166, 0.8382], ["H", "2i", 0.487, 0.8602, 0.1078], ["H", "2i", 0.4997, 0.1049, 0.3856], ["H", "2i", 0.5463, 0.7808, 0.5182]], "relaxed_in": "r²SCAN+rVV10", "starting_structure": "a measured one from the Crystallography Open Database"}, "ground_state": {"method": "r²SCAN+rVV10", "program": "dft", "energy_above_hull_meV_per_atom": 246, "band_gap_eV": 1.79, "magnetic_order": "none"}, "notes_on_the_results": {"notes": ["At their nearest, the two edges' k-points lie 0.23 Å⁻¹ apart.", "Spin–orbit coupling doesn't change the gap in r²SCAN on this structure, and so is taken not to change HSE06's.", "The remaining notes are on the crystal's structure and ground state.", "Its volume ends 6% smaller than in the measured structure from which it began. The calculation leaves out thermal and zero-point expansion."]}, "run_times": {"this_property": ["HSE06 single point with band energies (44 atoms, 24 k-points, bands at 7 k-points): 42 s on 32 vCPUs (AMD EPYC).", "r²SCAN single point, 2 runs (44 atoms): 10 s (24 k-points) and 17 s (108 k-points) on 16 vCPUs (AMD EPYC).", "r²SCAN single point with band energies, 2 runs (44 atoms, 24 k-points): 22 s (bands at 92 k-points) and 31 s (bands at 68 k-points) on 16 vCPUs (AMD EPYC).", "r²SCAN+SOC single point with band energies (44 atoms, 24 k-points, with a search for the band edges over many further k-points): 33 s on 16 vCPUs (AMD EPYC).", "Together these used 53 vCPU-minutes.", "Of these, the runs added for a study of the band edges with spin–orbit coupling (methods run: r²SCAN, r²SCAN+SOC) used 30 vCPU-minutes.", "A calculation may also rest on runs that weren't added for it."]}}